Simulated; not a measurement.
{"formula": "Zr4InC2S", "space_group": "P-6m2", "property": "plasma frequency and Fermi velocity", "method": {"name": "r²SCAN", "program": "The DFT code and BoltzTraP2 26.3.1", "known_error": "In our tests on 28 metals, its plasma frequencies missed the measured ones by 13% in the median and were mostly too high, most of all in the magnets Fe and FeSn, at 1.7 and 2.6 times the measured."}, "notes": ["BoltzTraP2 interpolated the bands from 2168 irreducible k-points. The sums over the Fermi surface are at 300 K, without spin–orbit coupling. The plasma frequency is Drude's, unscreened. All electrons are taken to have one mean free path λ, which isn't calculated. Correlations that make electrons heavier are left out."], "structure": {"cell": {"a": 3.396, "c": 13.589}, "sites": [["Zr", "2g", 0, 0, 0.365], ["Zr", "2h", "1/3", "2/3", 0.1838], ["In", "1a", 0, 0, 0], ["C", "2i", "2/3", "1/3", 0.2737], ["S", "1d", "1/3", "2/3", 0.5]], "relaxed_in": "r²SCAN", "starting_structure": "a calculated one from the Open Quantum Materials Database"}, "values": {"plasma_frequency_eV": 2.99, "rms_fermi_velocity_1e5_m_per_s": 5.3, "resistivity_times_mean_free_path_1e-16_ohm_m2": 29.6, "lowest_plasma_frequency_eV": 1.85, "highest_plasma_frequency_eV": 3.42, "resistivity_times_mean_free_path_along_best_axis_1e-16_ohm_m2": 22.8, "resistivity_times_mean_free_path_along_worst_axis_1e-16_ohm_m2": 72.0}, "ground_state": {"method": "r²SCAN", "program": "dft", "energy_above_hull_meV_per_atom": 0, "magnetic_order": "none"}, "notes_on_the_results": {"notes": ["The plasma frequency is 3.42 eV in the ab plane and 1.85 along c, with a root mean square of 2.99. On their own k-mesh, these sums have 0.21 states per eV and atom at the Fermi level.", "The resistivity times λ is 22.8 × 10⁻¹⁶ Ω m² in the ab plane and 72.0 along c, with a harmonic mean of 29.6."]}, "run_times": {"this_property": ["r²SCAN single point with band energies, 2 runs (8 atoms, 432 k-points): 14 s (bands at 72 k-points) and 18 s (bands at 120 k-points) on 4 vCPUs (AMD EPYC).", "r²SCAN single point with band energies, 7 runs (8 atoms, 432 k-points): from 10 s (bands at 300 k-points) to 33 s (bands at 2,168 k-points) on 16 vCPUs (AMD EPYC), summing to 1.9 min.", "BoltzTraP2, band interpolation and Boltzmann transport, 5 runs (8 atoms, 4 bands): from 6 s (120 irreducible k-points) to 50 s (2,168 irreducible k-points) on 4 vCPUs (AMD EPYC), summing to 77 s.", "Together these used 37 vCPU-minutes."]}}